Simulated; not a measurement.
{"formula": "Ba2Cu2ThS5", "space_group": "C2/m", "property": "spin–orbit splittings at the band edges", "method": {"name": "r²SCAN with spin–orbit coupling", "program": "dft", "known_error": "In our tests on 11 semiconductors with no atom heavier than tellurium, r²SCAN's split-off energies were typically 5% under the measured ones (in Carrier and Wei, arXiv:cond-mat/0403409), while its gaps are usually too narrow, and its spin splittings have had only one test against measurement (Sakano et al., arXiv:1205.3005)."}, "notes": ["The bands, and so the gap, were made self-consistent with spin–orbit coupling, with no atom moved.", "The crystal has an inversion, which with time reversal keeps every level twofold, so no band's spins are split.", "Coordinates of k are in the reciprocal axes of the conventional cell.", "The remaining notes are on the crystal's structure and ground state.", "r²SCAN puts Cu's and Ag's filled d levels too high, so such a compound's gap is typically 0.6 to 1.1 eV too narrow, and can close."], "values": {"r²SCAN_gap_without_the_coupling_eV": 1.1, "r²SCAN_gap_with_the_coupling_eV": 1.09, "valence_top_at": "Γ", "conduction_bottom_at": "zone-boundary point k = (1, 0, 0)", "valence_spin_splitting_meV": 0, "valence_spin_splitting_coefficient_α_eV_Å": 0, "conduction_spin_splitting_meV": 0, "conduction_spin_splitting_coefficient_α_eV_Å": 0}, "measured": ["Measured: band gap 1.86 eV (single crystal, single-crystal optical measurement)."], "structure": {"cell": {"a": 13.657, "b": 4.128, "c": 9.44, "beta": 115.47}, "sites": [["Ba", "4i", 0.1759, 0, 0.6901], ["Cu", "4i", 0.4471, 0, 0.7014], ["Th", "2a", 0, 0, 0], ["S", "2d", 0, 0.5, 0.5], ["S", "4i", 0.1453, 0, 0.3127], ["S", "4i", 0.3867, 0, 0.0694]], "relaxed_in": "r²SCAN", "starting_structure": "a measured one from the Crystallography Open Database"}, "ground_state": {"method": "r²SCAN", "program": "dft", "energy_above_hull_meV_per_atom": 0, "magnetic_order": "none"}, "notes_on_the_results": {"notes": ["Without the coupling, neither edge is a threefold level that lies clear of the other bands, so no split-off energy is given."]}, "run_times": {"this_property": ["r²SCAN+SOC single point with band energies (10 atoms, 48 k-points, with a search for the band edges over many further k-points): 12 s on 16 vCPUs (AMD EPYC)."]}}